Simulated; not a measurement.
{"formula": "Pt2NiAl", "space_group": "P4/mmm", "property": "electric field gradients and quadrupole couplings", "method": {"name": "r²SCAN", "program": "our DFT code", "known_error": "These runs use our DFT code's usual PAW data, as the ground state did."}, "notes": ["The gradients are for atoms at rest. Vzz is the tensor's principal value of largest size. A coupling is the size of eQVzz/h, for the isotope's tabulated quadrupole moment Q (Stone, IAEA, INDC(NDS)-0833, 2021).", "Spin–orbit coupling is left out, which can move the gradients at and beside Pt. In our tests it moved some heavy elements' by next to nothing, and Bi's in Bi₂Se₃ by over half.", "We haven't compared a gradient at Pt with measurement, so the known error doesn't cover it.", "The gradients are those of the magnetic state, whose order, uneven filling of the orbitals or slight distortion can give a site a gradient or an asymmetry that the structure's symmetry forbids. Where it makes a site's atoms differ, the largest is given. An NQR line leaves out the hyperfine field of that order, which would split it.", "The remaining notes are on the crystal's structure and ground state.", "r²SCAN can give a metal moments that are too large, or that the real one lacks, and can choose the wrong order."], "caution": "Some of these results are doubtful; see the notes after them.", "values": {"sites": {"Pt": {"Vzz_1e21_V_per_m2": -15.8, "asymmetry": 0.61, "Vzz_axis": "at right angles to c"}, "Ni": {"Vzz_1e21_V_per_m2": 1.31, "asymmetry": 0.0, "isotope": "61Ni", "quadrupole_coupling_size_MHz": 5.13, "highest_NQR_line_MHz": 2.57}, "Al": {"Vzz_1e21_V_per_m2": -0.21, "asymmetry": 0.0, "isotope": "27Al", "quadrupole_coupling_size_MHz": 0.748, "highest_NQR_line_MHz": 0.224}}}, "structure": {"cell": {"a": 3.89, "c": 3.577}, "sites": [["Pt", "2e", 0, 0.5, 0.5], ["Ni", "1a", 0, 0, 0], ["Al", "1c", 0.5, 0.5, 0]], "relaxed_in": "r²SCAN", "starting_structure": "a calculated one from the Alexandria database"}, "ground_state": {"method": "r²SCAN", "program": "our DFT code", "energy_above_hull_meV_per_atom": 0, "magnetic_order": "ferromagnetic"}, "notes_on_the_results": {"notes": ["By Löwdin's projections in our DFT code, Pt's d orbitals hold 9.01 electrons, and dxy + dx²−y² − (dxz + dyz)/2 − dz² is +0.02, with z along the axis of Vzz. These counts move charge from anions to cations, so they compare only between sites with like neighbours, and to about 0.03 electron. A positive imbalance makes Vzz more positive, but uneven p orbitals, which aren't counted, often outweigh it.", "The gradient at Pt is what is left of large parts that cancel.", "The gradient at Ni is less sure than the known error says. In our repeats of gradients over 0.3 × 10²¹ V/m² that passed our other checks, our DFT code's and VASP's sizes differed by over a quarter at 17 of 48 sites of Ni, against 4% of the sites of most other elements.", "At Ni and Al, a coarser mesh of k-points may change the gradient by up to a quarter, or by 0.04 × 10²¹ V/m² where it is small."]}, "run_times": {"this_property": ["Our DFT code, r²SCAN single point with electric field gradients (4 atoms, 17,600 k-points, spin-polarised): 79 s on 16 vCPUs (Intel Xeon).", "Our DFT code, r²SCAN single point with electric field gradients on a coarser k-mesh as a check (4 atoms, 7,200 k-points, spin-polarised): 1.9 min on 4 vCPUs (Intel Xeon).", "Our DFT code, r²SCAN single point (4 atoms, 3,888 k-points, spin-polarised): 82 s on 4 vCPUs (AMD EPYC).", "Together these used 34 vCPU-minutes."]}}